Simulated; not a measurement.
{"formula": "Fe3Pd12Ag", "space_group": "P4/mmm", "property": "magnetocrystalline anisotropy and orbital moments", "method": {"name": "r²SCAN with spin–orbit coupling, in the projected form, by second variation, summed by tetrahedra", "program": "dft", "known_error": "On 20 ferromagnetic metals in our tests, given their measured structures and orders, it had the measured easy direction for 16 and the anisotropy constant within a factor of two for 10, but another order can reverse its sign. r²SCAN has no unique form for spins that can tilt. On 60 random magnets with small cells, in the DFT code but with smearing, older PAW data and coarser k-meshes, the spin–orbit part in its multicollinear form, which we trust less, differed from the projected form's by a median of 21%, and had the other sign for 6. In the projected form, second variation came within 10% of self-consistent runs for 56 of the 58 of those that had both."}, "notes": ["The anisotropy is for 0 K, and includes the dipolar energy. We haven't tested the orbital moments against measurements.", "An element's sites are numbered as they come in the structure.", "The remaining notes are on the crystal's structure and ground state.", "r²SCAN puts the magnetic metals Cr, Fe and Co too low in energy beside many of their compounds, so one that has been made can seem unstable, most of all where that element is among its competing phases.", "r²SCAN can give a metal moments that are too large, or that the real one lacks, and can choose the wrong order."], "structure": {"cell": {"a": 3.885, "c": 15.534}, "sites": [["Fe", "1a", 0, 0, 0], ["Fe", "2g", 0, 0, 0.2494], ["Pd", "1c", 0.5, 0.5, 0], ["Pd", "1d", 0.5, 0.5, 0.5], ["Pd", "2h", 0.5, 0.5, 0.2453], ["Pd", "4i", 0, 0.5, 0.1228], ["Pd", "4i", 0, 0.5, 0.3671], ["Ag", "1b", 0, 0, 0.5]], "relaxed_in": "r²SCAN", "starting_structure": "a calculated one from the Alexandria database"}, "values": {"anisotropy_constant_MJ_per_m3": -0.21, "anisotropy_energy_meV_per_magnetic_atom": -0.1, "easy_plane_at_right_angles_to": "c", "direction_is_clear_of_the_k_point_error": true, "field_that_turns_it_out_of_the_plane_T": 0.75, "spin_magnetisation_T": 0.7, "orbital_moments_μB": {"spins along c": {"Fe1": 0.065, "Fe2": 0.068, "Pd1": 0.037, "Pd2": 0.03, "Pd3": 0.033, "Pd4": 0.035, "Pd5": 0.033}, "spins along a": {"Fe1": 0.065, "Fe2": 0.064, "Pd1": 0.036, "Pd2": 0.034, "Pd3": 0.032, "Pd4": 0.036, "Pd5": 0.035}}}, "ground_state": {"method": "r²SCAN", "program": "dft", "energy_above_hull_meV_per_atom": 16, "magnetic_order": "ferromagnetic"}, "notes_on_the_results": {"notes": ["Spin–orbit coupling is added to the collinear state by second variation. In r²SCAN the spin moments within atomic spheres are Fe1 3.56, Fe2 3.55, Pd1 0.36, Pd2 0.23, Pd3 0.36, Pd4 0.36, Pd5 0.32 μB. The magnetic atoms are taken to be those of Fe1 and Fe2.", "The spins lie in the plane at right angles to c. Along c they cost 0.101 meV per magnetic atom more, so K = −0.208 MJ/m³, to within about 0.067 from the k-points and how they are summed.", "In meV per magnetic atom, the energy along a less that along c is made of −0.084 from spin–orbit coupling in second variation with smearing, +0.005 from removing the smearing and −0.022 from the dipolar fields between the atoms (without a sample's shape). Half the change in each element's spin–orbit energy is Fe +0.018, Pd −0.092, Ag −0.003. That splits what two elements cause together equally between them, and would add up to the first part if second order were exact.", "Orbital moments are means over a site's atoms, projected on orthogonalised (Löwdin) atomic orbitals, in second variation, and positive where parallel to the atom's spin.", "As a magnet it has no easy axis, and so no magnetic hardness.", "The dipolar part is summed over the spin density of the run without spin–orbit coupling. It leaves out each atom's field on itself, taking an atom to be all the points that lie nearest to it.", "In its projected form, r²SCAN sees the spin density only along the direction that is being tested, so a tilt of the spins away from that direction has no exchange field.", "The finest k-mesh has 1,600 points. The directions' energies are summed on it by tetrahedra, which have no smearing but converge more slowly with the k-mesh. The density, the spin and orbital moments and the elements' shares have a Gaussian smearing of 0.1 eV. The PAW data and the cutoff, of 561 eV, are the defaults of the DFT code."]}, "run_times": {"this_property": ["r²SCAN single point (16 atoms, 200 k-points, spin-polarised): 28 s on 8 vCPUs (Intel Xeon).", "NumPy and SciPy, dipolar sum over the spin density: 8 s on 8 vCPUs (Intel Xeon).", "r²SCAN single point with force-theorem magnetic anisotropy, continued from the converged state (16 atoms, 200 k-points, 1,600-point k-mesh for the non-self-consistent bands, spin-polarised): 4.3 min on 8 vCPUs (Intel Xeon).", "Together these used 39 vCPU-minutes."]}}